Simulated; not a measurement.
{"formula": "Nb2AlC", "space_group": "P6_3/mmc", "property": "dilute substitutional solute", "of": {"solute": "Si"}, "method": {"name": "r²SCAN supercell, relaxed in a fixed cell and corrected for its strain", "program": "dft", "known_error": "In pure non-magnetic metals, plain r²SCAN missed 22 measured heats of solution by 0.13 eV on average and up to 0.5, 32 changes of volume by 0.6 Å³ and up to 3.8, with transition metals' the worst, and 18 bindings with a vacancy by 0.07 eV and up to 0.2, and all three heats at saturation were 0.3 to 0.7 eV too high; no compound was checked."}, "notes": ["One atom of Si took the place of one of Al or C or Nb in a supercell of 72 atoms that repeats every 9.3 Å, and the atoms were relaxed in the fixed cell. Each of three unlike sites was calculated.", "Only the kinds of vacancy beside the solute were calculated, and the host's commonest may be another."], "structure": {"cell": {"a": 3.104, "c": 13.954}, "sites": [["Nb", "4f", "1/3", "2/3", 0.5894], ["Al", "2c", "1/3", "2/3", 0.25], ["C", "2a", 0, 0, 0]], "relaxed_in": "r²SCAN", "starting_structure": "a calculated one from the Materials Project"}, "values": {"replaces": "Al", "heat_of_solution_from_its_element_eV": -0.32, "chemical_potential_of_the_replaced_atom_for_that_heat_from_its_element_eV": -0.49, "heat_of_solution_at_saturation_eV": 0.9, "change_of_volume_Å3_per_solute_atom": -0.9, "strongest_binding_with_a_neighbouring_vacancy_that_is_not_rare_at_that_chemical_potential_eV": 0.3, "that_vacancy_is_of": "Al"}, "ground_state": {"method": "r²SCAN", "program": "dft", "energy_above_hull_meV_per_atom": 1, "magnetic_order": "none"}, "notes_on_the_results": {"notes": ["Its heat of solution on Al is −0.32 eV, counted from Si (space group Fd-3m), so dissolving it gives off heat. That is for the growth of the host that favours the solute most, with a chemical potential, counted from the element at 0 K, of −0.49 eV for Al, in equilibrium with solid NbAl₃ from the Materials Project, solid Nb₆C₅ from the Materials Project and solid Nb₃Al₂C from the Materials Project. The heat would be 2.38 eV on C and 3.15 eV on Nb, in the growth that favours each. At saturation the heat on Al is 0.90 eV, with chemical potentials, counted from the elements at 0 K, of −1.22 eV for Si and −0.49 eV for Al, in equilibrium with solid NbAl₃ from the Materials Project, solid Nb₆C₅ from the Materials Project, solid Nb₃Al₂C from the Materials Project and solid Nb₅Si₃ from the Materials Project. The higher the heat at saturation, the less dissolves.", "With the Si on Al, relaxing moves the nearest atoms: 6 Nb by 0.04 Å inwards; 6 Al by 0.04 Å outwards. The Si stays on the site, and as nearest neighbours has 6 Nb at 2.83 Å and 6 Al at 3.14 Å. By the cell's stress and the host's bulk modulus, each atom of Si would shrink the crystal by 0.9 Å³, or 6% of a mean atom's volume. This state has no moments, and no run started with one on the solute.", "On C the Si would change the volume by +13.8 Å³, and has 6 Nb at 2.35 Å. On Nb it would change the volume by −1.7 Å³, and has 3 C at 2.00 Å.", "Its binding energy with a vacancy of Al at 3.10 Å is 0.30 eV, so they attract. There the Si, which is on Al, moves 0.09 Å towards the empty site. With other neighbours it is 0.17 eV for Nb at 2.87 Å. Each is counted from the solute and the vacancy in cells of their own, with every cell corrected for its strain. A lone vacancy takes 2.76 eV on Al and 3.54 eV on Nb, in the growth for which the heat of solution is given. A kind that takes over 0.3 eV more than the cheapest is rare, and its binding doesn't count.", "No site between the atoms was calculated. Each cell was relaxed again after the Si, or a lone vacancy's neighbour, had been pushed 0.3 Å off its place, so that no symmetry could hold it. That gained no more than 0.02 eV. A lower form may still have been missed. Zero-point motion and the entropy of vibrations are left out."]}, "run_times": {"this_property": ["Choice of a supercell: 4 s on 16 vCPUs (AMD EPYC).", "r²SCAN single point (8 atoms, 2,205 k-points): 12 s on 4 vCPUs (AMD EPYC).", "r²SCAN single point, 2 runs (8 atoms, 2,205 k-points): 15 to 16 s each on 4 vCPUs (AMD EPYC).", "r²SCAN single point, 14 runs: from 29 s (72 atoms, 18 k-points, spin-polarised) to 4.5 min (71 atoms, 245 k-points) on 16 vCPUs (AMD EPYC), summing to 21 min.", "r²SCAN relaxation in a fixed cell, 21 runs (18 k-points): from 18 s (72 atoms, 4 steps) to 70 s (71 atoms, 6 steps) on 16 vCPUs (AMD EPYC), summing to 14 min.", "Together these used 9.4 vCPU-hours.", "Its runs, timed or not, include those on the perfect crystal, but not any shared ones behind its elements' energies and its competing phases."]}}